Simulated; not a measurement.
{"material": "amorphous SiO₂/largely crystalline HfO₂ with an oxide layer of 75% Na and 25% Ti", "family": "dipole layers between amorphous silica and largely crystalline hafnia", "design": {"dopant": "Ti", "codopant": "Na", "share": 75}, "added_cations_1e14_per_cm2": {"Na": 5.44, "Ti": 1.81}, "method": "Learned potentials made this structure. NEP89 quenched the two films, and PET-MAD relaxed them, and then, with every mass set to 25 u, melted the middle of the stack at 5000 K, held it at 3200 K for 4.5 ps, cooled it to 1400 K in 9 ps and then to 100 K, and relaxed it. r²SCAN at 500 eV (PAW, Γ point, dipole correction) then relaxed it for up to 12 steps, towards 0.12 eV/Å. Atoms tagged 0 stayed where the potentials put them, and those tagged 2 moved as one body. The undoped stacks' and crystalline oxides' values were calculated beforehand in the DFT code, with the same PAW files. A threshold shift is the vacuum step of a blank, which is the same stack with a layer of HfO₂, less this stack's.", "check_against_measurements": "This method missed its check: for six elements, differences between mean shifts were 0.32 V off, where 0.25 was allowed and predicting no change gives 0.44. That supports a large change's direction, and not its size. The other quantities are unchecked. No measured shift was compared for Na. Measured with Ti alone, in other stacks: about +0.25 V for 1 nm of its oxide (Maeng et al., Applied Physics Letters 96, 082905, 2010).", "limits": "There is no silicon channel, gate metal or fixed charge, and the layer was put at the interface by hand. The potentials have no explicit long-range electrostatics. PET-MAD's energies favour large dipoles more than r²SCAN's do, so it probably exaggerates differences between layers. The slab's free faces can set its gap. The melt's height is fixed by an assumed volume for each oxide, which the added thickness mostly repeats.", "note": "This is one small glass. Its step scatters from glass to glass by 0.6 to 1.2 V, depending on the layer, so only the mean of many is a prediction. A state's shares are as the DFT code divides it among the atoms, and another division would give other shares.", "zero_of_the_shifts": "The blank only adds HfO₂ to HfO₂, which should shift nothing, yet its vacuum step lies 0.26 ± 0.05 V from that of the stack with no layer, for an unknown cause. So the zero of these shifts is unsure by about that much, and those from the blank were mostly more negative than the measured ones.", "threshold_shift_of_all_cells_V": {"mean": -1.309, "standard_error": 0.075, "cells": 128, "mean_from_the_stack_with_no_layer": -1.045}, "r2SCAN": {"vacuum_step_hafnia_less_silica_eV": -0.797, "slab_gap_eV": 2.47, "highest_filled_state_shares": {"O": 0.95, "Si": 0.04, "Hf": 0.0, "Ti": 0.0, "Na": 0.01}, "lowest_empty_state_shares": {"O": 0.23, "Si": 0.03, "Hf": 0.0, "Ti": 0.73, "Na": 0.0}, "threshold_shift_V": -0.21, "largest_force_left_eV_per_angstrom": 0.081, "dopants": {"Na": {"effective_coordination_number": 4.25, "oxygen_bond_angstrom": 2.38, "share_of_its_oxygens_on_Si": 0.69, "share_of_its_oxygens_on_Hf": 0.35}, "Ti": {"effective_coordination_number": 3.34, "oxygen_bond_angstrom": 1.782, "share_of_its_oxygens_on_Si": 0.62, "share_of_its_oxygens_on_Hf": 0.25}}, "Si_O_Si_bridges": 41, "oxygens_on_one_Si": 14, "O_O_bonds": 0}, "structure_from_the_learned_potentials": {"cell_angstrom": [10.5, 10.5, 28.0], "elements": "O Si O Si O O O O O O Si O Si O O O O Si O Si O O O Si O O Si O O O O Si Si Si O O Si O Si O O O O O O O Si Si Si O Si O Si Si O Si O O O O Si O Si Si O O O O O O Si O O Hf O O Hf Hf Hf Hf O Hf O O Hf O Hf Hf Hf Hf O Hf O O O Hf O O Hf Hf O O O O O O O O O O O Hf Hf O O O O O Hf O Hf Hf O Hf Hf O O O Hf O O O O O O O Hf O O O O O O O Ti O Na O Na Na O Na O O Na O O Na Ti", "tags": "011100111010010010100100011001100000111000110001110100000111101111111011211212222112122221111221122112222122121211212221211211122221121111121211111111111111111", "positions_angstrom": [[3.092, 1.121, 7.466], [10.474, 8.623, 11.546], [5.365, 6.281, 9.52], [6.655, 6.977, 10.175], [2.183, 6.984, 5.674], [3.866, 6.94, 7.715], [1.532, 2.103, 9.622], [10.241, 7.949, 10.074], [3.064, 0.851, 11.293], [9.058, 6.115, 8.384], [2.393, 9.929, 10.84], [5.565, 9.463, 7.307], [1.804, 0.98, 8.431], [10.451, 5.423, 10.255], [3.583, 2.873, 5.652], [0.832, 9.074, 6.313], [1.035, 2.134, 12.337], [8.568, 6.41, 6.873], [2.161, 10.083, 9.186], [7.041, 9.083, 7.869], [3.903, 4.361, 7.949], [0.699, 7.814, 12.689], [1.005, 6.893, 7.986], [4.42, 4.039, 6.434], [9.868, 6.897, 5.984], [6.671, 7.502, 11.748], [5.333, 10.343, 14.743], [9.535, 0.22, 5.305], [8.294, 2.97, 7.934], [0.937, 1.238, 15.039], [3.304, 8.691, 11.088], [8.001, 0.454, 5.838], [0.483, 0.132, 6.04], [3.167, 1.306, 5.861], [6.786, 10.088, 5.1], [8.024, 4.979, 6.251], [3.216, 5.097, 11.677], [8.999, 6.287, 12.36], [9.039, 5.278, 11.086], [7.524, 7.674, 7.115], [7.779, 2.079, 5.659], [0.487, 0.898, 7.486], [6.878, 8.468, 9.393], [9.03, 10.31, 14.764], [7.997, 10.326, 7.367], [5.934, 3.531, 6.641], [3.774, 6.914, 6.071], [8.738, 3.118, 13.008], [2.175, 2.195, 11.192], [0.814, 9.974, 11.351], [7.532, 3.424, 6.583], [4.66, 5.417, 12.377], [3.947, 5.738, 8.822], [5.308, 9.598, 5.71], [4.627, 8.132, 5.359], [0.841, 7.464, 6.462], [4.285, 0.281, 5.293], [7.582, 4.122, 13.554], [5.255, 8.876, 15.507], [8.907, 8.928, 12.102], [0.973, 2.458, 13.966], [4.343, 5.45, 5.607], [10.394, 6.618, 9.148], [8.028, 7.562, 12.705], [7.702, 5.742, 10.286], [2.063, 5.666, 12.639], [3.069, 3.507, 11.367], [3.006, 5.698, 10.124], [8.339, 1.599, 12.724], [1.712, 0.873, 5.228], [1.482, 6.782, 13.701], [3.835, 0.407, 14.475], [3.608, 3.079, 20.894], [6.504, 8.39, 17.264], [2.325, 3.252, 14.361], [8.808, 8.325, 22.848], [3.309, 8.187, 16.162], [10.105, 3.074, 22.476], [2.194, 8.327, 21.375], [4.857, 3.075, 22.478], [6.328, 10.075, 21.086], [6.41, 1.301, 17.666], [5.763, 5.273, 15.386], [8.857, 6.574, 20.89], [8.965, 9.851, 18.745], [8.808, 1.327, 22.848], [10.105, 6.574, 22.476], [10.106, 10.074, 22.477], [7.442, 1.324, 21.372], [3.872, 2.273, 15.287], [2.765, 8.372, 19.304], [3.659, 3.109, 18.68], [6.283, 10.149, 13.462], [8.857, 10.073, 20.891], [3.559, 8.327, 22.851], [6.273, 4.748, 17.318], [2.679, 9.944, 16.975], [3.558, 4.831, 22.852], [2.192, 4.828, 21.376], [3.374, 6.45, 18.761], [9.068, 3.729, 11.505], [0.749, 4.825, 22.898], [3.558, 1.328, 22.851], [8.808, 4.826, 22.849], [1.08, 6.576, 21.087], [0.487, 6.313, 14.831], [8.858, 3.075, 20.89], [6.002, 8.324, 22.896], [7.902, 1.31, 19.176], [6.33, 3.074, 21.087], [2.635, 2.604, 16.965], [4.856, 10.074, 22.477], [1.123, 1.222, 17.05], [7.439, 8.271, 19.222], [6.001, 1.324, 22.899], [10.026, 3.283, 14.011], [1.079, 3.075, 21.089], [1.08, 10.077, 21.088], [7.443, 4.824, 21.373], [5.38, 9.863, 18.082], [2.192, 1.326, 21.376], [8.817, 6.538, 18.751], [0.151, 0.061, 18.267], [7.442, 8.325, 21.373], [3.576, 10.217, 18.833], [5.03, 3.053, 16.951], [5.855, 1.015, 15.734], [3.608, 10.076, 20.892], [4.856, 6.574, 22.476], [6.328, 6.574, 21.086], [3.608, 6.578, 20.892], [7.526, 4.824, 19.226], [7.706, 10.069, 17.178], [0.75, 8.325, 22.9], [7.535, 3.129, 17.29], [2.368, 1.357, 19.185], [8.998, 3.279, 18.704], [4.928, 1.543, 19.017], [9.983, 5.022, 18.393], [0.75, 1.324, 22.9], [4.809, 4.918, 18.656], [6.001, 4.824, 22.898], [4.769, 7.337, 17.484], [2.334, 6.756, 17.086], [5.773, 4.6, 13.735], [9.741, 8.101, 18.026], [1.051, 4.868, 16.679], [7.484, 6.512, 17.149], [4.568, 8.03, 12.772], [4.135, 8.836, 8.998], [5.028, 3.055, 13.892], [8.873, 5.618, 14.851], [2.761, 7.634, 14.329], [10.344, 2.623, 17.447], [9.866, 8.347, 15.643], [2.365, 4.733, 19.241], [7.832, 7.73, 14.238], [9.642, 2.574, 9.461], [8.149, 10.389, 13.39]]}, "structure_after_r2SCAN": {"cell_angstrom": [10.5, 10.5, 28.0], "elements": "O Si O Si O O O O O O Si O Si O O O O Si O Si O O O Si O O Si O O O O Si Si Si O O Si O Si O O O O O O O Si Si Si O Si O Si Si O Si O O O O Si O Si Si O O O O O O Si O O Hf O O Hf Hf Hf Hf O Hf O O Hf O Hf Hf Hf Hf O Hf O O O Hf O O Hf Hf O O O O O O O O O O O Hf Hf O O O O O Hf O Hf Hf O Hf Hf O O O Hf O O O O O O O Hf O O O O O O O Ti O Na O Na Na O Na O O Na O O Na Ti", "tags": "011100111010010010100100011001100000111000110001110100000111101111111011211212222112122221111221122112222122121211212221211211122221121111121211111111111111111", "positions_angstrom": [[3.092, 1.121, 7.466], [10.319, 8.621, 11.509], [5.31, 6.294, 9.545], [6.608, 6.993, 10.16], [2.183, 6.984, 5.674], [3.866, 6.94, 7.715], [1.469, 2.112, 9.568], [10.139, 7.969, 10.024], [2.902, 0.85, 11.331], [9.058, 6.115, 8.384], [2.271, 9.916, 10.865], [5.565, 9.463, 7.307], [1.804, 0.98, 8.431], [10.399, 5.44, 10.276], [3.583, 2.873, 5.652], [0.832, 9.074, 6.313], [0.778, 2.149, 12.18], [8.568, 6.41, 6.873], [2.125, 10.088, 9.201], [7.041, 9.083, 7.869], [3.903, 4.361, 7.949], [0.501, 7.772, 12.639], [1.005, 6.893, 7.986], [4.42, 4.039, 6.434], [9.868, 6.897, 5.984], [6.549, 7.462, 11.731], [4.954, 10.236, 14.552], [9.535, 0.22, 5.305], [8.294, 2.97, 7.934], [0.633, 1.165, 14.836], [3.18, 8.677, 11.119], [8.001, 0.454, 5.838], [0.483, 0.132, 6.04], [3.167, 1.306, 5.861], [6.786, 10.088, 5.1], [8.024, 4.979, 6.251], [3.009, 5.073, 11.589], [8.845, 6.21, 12.339], [8.949, 5.256, 11.024], [7.524, 7.674, 7.115], [7.779, 2.079, 5.659], [0.487, 0.898, 7.486], [6.851, 8.481, 9.392], [8.663, 10.326, 14.688], [7.997, 10.326, 7.367], [5.934, 3.531, 6.641], [3.774, 6.914, 6.071], [8.456, 3.06, 12.85], [2.022, 2.188, 11.148], [0.676, 9.963, 11.331], [7.532, 3.424, 6.583], [4.428, 5.413, 12.314], [3.947, 5.738, 8.822], [5.308, 9.598, 5.71], [4.627, 8.132, 5.359], [0.841, 7.464, 6.462], [4.285, 0.281, 5.293], [7.276, 4.024, 13.401], [4.869, 8.761, 15.302], [8.746, 8.877, 12.073], [0.669, 2.423, 13.813], [4.343, 5.45, 5.607], [10.381, 6.618, 9.147], [7.897, 7.491, 12.689], [7.643, 5.761, 10.207], [1.793, 5.577, 12.498], [2.929, 3.485, 11.306], [2.91, 5.702, 10.05], [8.07, 1.54, 12.532], [1.712, 0.873, 5.228], [1.211, 6.649, 13.596], [3.461, 0.297, 14.254], [3.084, 2.955, 20.706], [6.056, 8.258, 17.071], [2.001, 3.228, 14.229], [8.284, 8.201, 22.661], [2.908, 8.096, 16.031], [9.581, 2.95, 22.289], [1.67, 8.203, 21.188], [4.333, 2.951, 22.29], [5.805, 9.951, 20.899], [5.922, 1.16, 17.514], [5.372, 5.135, 15.246], [8.334, 6.45, 20.703], [8.481, 9.729, 18.568], [8.284, 1.203, 22.661], [9.581, 6.45, 22.289], [9.582, 9.95, 22.29], [6.918, 1.2, 21.185], [3.482, 2.147, 15.128], [2.27, 8.257, 19.116], [3.172, 2.992, 18.508], [5.992, 10.066, 13.333], [8.333, 9.949, 20.704], [3.035, 8.203, 22.664], [5.817, 4.61, 17.184], [2.216, 9.86, 16.785], [3.035, 4.707, 22.665], [1.669, 4.704, 21.189], [2.889, 6.336, 18.577], [8.876, 3.696, 11.387], [0.225, 4.701, 22.711], [3.035, 1.204, 22.663], [8.285, 4.702, 22.662], [0.556, 6.452, 20.9], [0.183, 6.165, 14.687], [8.335, 2.951, 20.702], [5.478, 8.2, 22.709], [7.409, 1.185, 19.003], [5.806, 2.95, 20.9], [2.192, 2.486, 16.787], [4.332, 9.95, 22.29], [0.68, 1.104, 16.868], [6.945, 8.151, 19.042], [5.477, 1.2, 22.712], [9.714, 3.216, 13.886], [0.556, 2.951, 20.902], [0.556, 9.953, 20.901], [6.919, 4.7, 21.185], [4.873, 9.732, 17.865], [1.668, 1.202, 21.189], [8.324, 6.409, 18.578], [-0.352, -0.104, 17.993], [6.918, 8.201, 21.186], [3.088, 10.106, 18.656], [4.587, 2.912, 16.812], [5.424, 0.903, 15.571], [3.084, 9.952, 20.705], [4.332, 6.45, 22.289], [5.805, 6.45, 20.898], [3.084, 6.454, 20.705], [7.025, 4.689, 19.049], [7.221, 9.947, 17.012], [0.227, 8.201, 22.713], [7.078, 2.995, 17.106], [1.846, 1.231, 18.987], [8.517, 3.141, 18.514], [4.421, 1.401, 18.857], [9.472, 4.892, 18.185], [0.227, 1.2, 22.713], [4.312, 4.79, 18.476], [5.477, 4.7, 22.711], [4.322, 7.21, 17.326], [1.875, 6.683, 16.913], [5.456, 4.458, 13.615], [9.241, 7.967, 17.862], [0.648, 4.734, 16.553], [7.003, 6.374, 16.986], [4.386, 7.83, 12.774], [4.108, 8.84, 9.055], [4.679, 2.925, 13.744], [8.559, 5.479, 14.799], [2.506, 7.455, 14.218], [9.888, 2.488, 17.29], [9.556, 8.28, 15.541], [1.864, 4.615, 19.04], [7.655, 7.658, 14.214], [9.5, 2.348, 9.502], [7.85, 10.357, 13.271]]}, "run_times": ["melt and quench of 2 cells with the learned potential PET-MAD, 64 runs (159 atoms): 2,550 to 6,234 s each on 4 vCPUs (AMD EPYC, Intel Xeon).", "r²SCAN relaxation, 128 runs (159 atoms): 99 to 938 s each on 16 vCPUs (AMD EPYC, Intel Xeon).", "HSE06 single point, 4 runs (159 atoms): 542 to 815 s each on 16 vCPUs (AMD EPYC, Intel Xeon)."]}